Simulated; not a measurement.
{"title": "A matched pair for the selective deposition of In₂O₃: InCp, with aniline as the inhibitor, on TiN(100) and on SiO₂", "precursor": "InCp [(cyclopentadienyl)indium]", "inhibitor": "aniline", "co-reactant": "H₂O [water]", "series": ["Selective deposition: each precursor, after aniline, on two surfaces. The first is bare TiN(100), and the second is amorphous SiO₂ with 4.1 OH per nm²"], "method": "Plane-wave PAW DFT, on periodic slabs. Learned potentials quenched any glass and proposed the poses and paths, and r²SCAN+rVV10 refined the lowest, so it gives the structures, bond lengths and charges. The other functionals' energies are single points on those structures, with hybrids only where the slab has a gap. A lower pose or path may exist, and only a few sorts of first reaction were searched. On a layer those were up to three sorts at what is left of the surface, and one attack on the inhibitor.", "known_errors": "Such calculations failed our test of whether they predict a measured selectivity. A kinetic rule, which we fixed beforehand, turned their energies into a call of growth on one surface, on the other, or with no selectivity. It was right for 22 of 50 published cases (44%), where always saying “no selectivity” is right for 25. Of the 25 selective cases it got 6 and had 3 backwards, and it called 9 of the other 25 selective. Where all the functionals agreed it was right for 19 of 38. On 24 further cases it got 11, as does that same guess. This tests the slabs, the energies and that rule together, and says nothing of any one energy's accuracy. The simpler comparisons of rates that are given here weren't tested themselves, and neither they nor the methods' agreement should be read as a forecast of whether or where a film grows. Each surface is one small, ideal patch, which is taken to stay as it is. A rate is that of the most reactive site that was found, however scarce, so a face with few such sites can seem as reactive as one with many. Steps, grain boundaries, dirt, later reactions, the precursor's decomposition in the gas and the growth of nuclei are left out, so a ratio of first steps' rates isn't a film's selectivity. This method's transition states missed our check against measurements: r²SCAN+rVV10 put 18 of 19, mostly of small molecules on silicon and metals, lower against the gas than experiments do, and was off by 0.38 eV on average (76% of their mean size, or 3.7 decades in a rate at 250 °C), and rev-vdW-DF2 by 0.30 eV (59%). A second check judged r²SCAN+rVV10's mean errors by pass marks that we fixed beforehand. Its measurements are mostly of small molecules, and its desorptions mostly of weakly bound ones, near 200 K. The 55 free-energy barriers to desorption from metals were 22% off, mostly too high, which passes, but is no better than guessing one value for all (rev-vdW-DF2 was 30% off, mostly too low, and misses). Without Au and Ag r²SCAN+rVV10's error is 32%, which would miss. The 31 on bare oxides and graphite were 18% off, which passes (rev-vdW-DF2 was 29% off, and misses). The 20 prefactors of desorption were 1.5 decades off, mostly too high, which only just passes, but is no better than guessing one value for all. The 16 free-energy barriers to a first reaction on metals were 26% off, mostly too low, which misses (rev-vdW-DF2 was 26% off, mostly too low, and misses). The 14 free-energy barriers to a layer's decomposition on metals were 51% off, mostly too high, which misses, and is no better than guessing one value for all (rev-vdW-DF2 was 50% off, and misses). The worst was four times too high, in a perfect layer that left its fragments no free site, and 3 more layers gave no value. The 10 chances that a precursor reacts at a collision were 4.2 decades off, too high in 8, which misses, and is no better than guessing one value for all (rev-vdW-DF2 was 4.0 decades off, too high in 8, and misses). About half of those references are our estimates from the dose that saturates a face, whereas the calculation is for its best site. The 12 chances that H₂ or CH₄ reacts at a collision with a metal were 1.6 decades off, too high in 12, which passes (rev-vdW-DF2 was 1.0 decades off, too high in 10, and passes). The 43 full layers' densities were 27% off, which misses. On metals the outcome was right for 42 of 43 molecules that react on heating, and 18 of 27 that leave whole, which misses. Another 5 of its slowest cases hadn't ended. No rate was checked for a precursor of Mo, Ru or Hf, on a native oxide, or for any precursor on a layer. The SiO₂ slab isn't in its lowest form. The values here count from the slab as it was prepared, unless they say otherwise.", "definitions": "Energies are electronic ones, in eV, with no zero-point term. A binding energy, a top and a reaction energy count from the surface and the molecule apart, and are negative where they lie lower. A reaction's top is its highest saddle, or what stands in for one, and its products may lie higher still. Its barrier is that top above the whole molecule's bound state, as it's given. No barrier was searched between that state and the gas or a path's start, so the desorption barrier is taken as the binding's size. A reaction's values are those of the site where its path was followed, and its product may lie lower at another. A table of the fastest reaction's rates takes each method's own fastest at each temperature. But on a layer each reaction's way in from the gas was followed too, and gives the top where it's the harder step. A layer's loss counts from the intact layer, with any co-reactant apart. It's that of one of the better-held molecules, so a weaker one may go sooner, and the last ones later. A method that has no value for it is given r²SCAN+rVV10's in the fates. Those and the uptakes are a freshly dosed layer's, before any co-reactant. A star marks what is bound to the surface, and ·H a molecule or ligand that has taken up a hydrogen.", "rates": {"about": "Rates are by transition-state theory, from each named method's energies on r²SCAN+rVV10's structures, with a value for each temperature. The spread is the range of the methods' logarithms. rev-vdW-DF2 and optB88-vdW are close kin, so their agreement shows little. Gases are ideal, with their translation, rigid rotation, symmetry number and spin. Calculated vibrations are r²SCAN+rVV10's harmonic ones, of the whole molecule and of the surface's light atoms that it engages. A small imaginary one counts as real, and any under 50 cm⁻¹ is raised to that. Estimated vibrations come from a rule of ours, which turns a gas's rigid motions into soft vibrations and is fitted to calculated ones, so their prefactors are only typical ones. On 919 calculated states, most of them outside that fit, it misses the free energy's thermal part by 12% on average (about 13-fold in a rate at 280 °C), and by far more with bulky ligands, so it's shifted to match a like calculated state where there is one. For a bulky precursor that is bonded or reacting on an insulator's layer, that shift instead comes from fits of ours to how tightly its structure is held, made on about 4,000 calculated states. With each face left out in turn, they miss those states' thermal part by 5% on average (about threefold in a rate at 250 °C). They're less sure in the most crowded states, and at a top that is no saddle. On a conductor's layer the same fits are used, and are less sure, since they were made on insulators. They're corrected there by half of their mean miss on the clean face, for that precursor or else for others. Every site is taken to cover 0.2 nm², to match the calculated one, to ignore its neighbours and to trap each molecule that strikes it while it's empty. Desorption follows from that by detailed balance. “At once” marks a constant over kT/h, about 10¹³ s⁻¹, where this theory fails and no spread is given. A reaction's rate is how fast an unreacted site is converted for good, if that were its only reaction. A product can fall back until its by-product leaves, or until a further step uses it up, which is assumed to take a second. Only the time that a site spends unreacted is counted, so a rate can exceed that step's. A layer's group that leaves as a molecule counts as lost only once it's in the gas. An H atom that splits off an arriving molecule on a metal is assumed not to return. The rate includes the wait for a molecule, so it can't exceed the collisions, and methods that all reach that limit may still differ on the barrier. Tunnelling, other conformers and a weakly bound molecule's free gliding are left out, so the spread isn't the whole error. These are single steps on an ideal face, and not rates of growth.", "celsius": [150, 250, 350], "pressures_Pa": {"precursor": 10, "inhibitor": 100, "co-reactant": 100}}, "surfaces": {"TiN(100)": {"is": "bare TiN(100)", "work_function_eV": {"r²SCAN+rVV10": 2.79}}, "SiO₂": {"is": "amorphous SiO₂ with 4.1 OH per nm²", "note": "This is one patch of 1.5 nm² of one glass, whose sites differ from each other and from other patches'. It has strained small rings, and hollows about 5 Å deep.", "its_form_here": "These are the values of another form of the surface, 0.02 eV below the prepared one in r²SCAN+rVV10, to which it relaxed once a molecule was taken off.", "slab's_band_edges_from_the_vacuum_eV": {"r²SCAN+rVV10": {"highest_filled": -7.92, "lowest_empty": -1.73}, "HSE06-D3(BJ)": {"highest_filled": -8.86, "lowest_empty": -1.55}}}}, "precursor_on_the_clean_surfaces": {"TiN(100)": {"cell": "1.16 nm², 104 atoms before the gas, 3×3 k-points and 510 eV", "doubts": ["Some of these results are doubtful; see the notes after them."], "whole_molecule": {"shortest_distances_Å": {"its C to the face's Ti": 2.96}, "bader_charge_of_the_bound_molecule_e": -0.02, "binding_energy_eV": {"r²SCAN+rVV10": -0.78, "rev-vdW-DF2": -0.66, "optB88-vdW": -0.79, "spread": "0.13 eV (17%)"}, "vibrations": "calculated", "desorption": {"log10_prefactor_per_second_at_250_C": 16.0, "log10_rate_constant_per_second": {"r²SCAN+rVV10": [8.0, 9.5, 10.5], "rev-vdW-DF2": [9.4, 10.7, 11.5], "optB88-vdW": [7.8, 9.4, 10.5], "spread": [1.6, 1.3, 1.0]}}}, "fastest_reaction_by_r²SCAN+rVV10_at_250_C": {"equation": "InCp → In* + C₅H₅*", "doubts": ["Its top is the highest structure on the lowest way through all that DFT's search calculated, and may be no true saddle.", "Some of these results are doubtful; see the notes after them."], "sort": "scission of its In–C₅H₅ bond", "lengths_at_its_top_Å": {"In–C, parting": 3.72}, "bader_charge_of_the_gas's_atoms_at_its_end_e": -0.62, "reaction_energy_eV": {"r²SCAN+rVV10": -1.28, "rev-vdW-DF2": -0.99, "optB88-vdW": -1.15, "spread": "0.29 eV (23%)"}, "vibrations": "calculated", "log10_prefactor_per_second_at_250_C": 12.3, "notes_on_the_results": {"doubts": ["An approximate top stands in for its transition state, so its rate is rough. By r²SCAN+rVV10 at 250 °C its product mostly falls back, so its rate rests on the assumed further step, and would be higher if that is quicker."]}}, "other_reactions": [{"equation": "InCp → C₅H₄In* + H*, by C–H scission, with the H going to the face's N", "r²SCAN+rVV10": {"reaction_energy_eV": 0.18}, "notes_on_the_results": {"doubts": ["At 250 °C its product mostly falls back."]}}, {"equation": "InCp → C₅H₄In* + H*, by C–H scission, on the face's metal atoms", "r²SCAN+rVV10": {"reaction_energy_eV": -0.07}}], "notes_on_the_results": {"doubts": ["The program warned of the electronic state or energy of the bound molecule (density in vacuum)."]}}}, "inhibitor_on_the_clean_surfaces": {"TiN(100)": {"cell": "1.16 nm², 104 atoms before the gas, 3×3 k-points and 510 eV", "whole_molecule": {"shortest_distances_Å": {"its N to the face's Ti": 2.37}, "bader_charge_of_the_bound_molecule_e": -0.05, "binding_energy_eV": {"r²SCAN+rVV10": -1.35, "rev-vdW-DF2": -1.16, "optB88-vdW": -1.31, "spread": "0.19 eV (14%)"}, "vibrations": "calculated", "desorption": {"log10_prefactor_per_second_at_250_C": 17.6, "log10_rate_constant_per_second": {"r²SCAN+rVV10": [2.8, 5.7, 7.6], "rev-vdW-DF2": [5.0, 7.5, 9.1], "optB88-vdW": [3.2, 6.0, 7.9], "spread": [2.2, 1.8, 1.5]}}}, "fastest_reaction_by_r²SCAN+rVV10_at_250_C": {"equation": "aniline → NHPh* + H*, by N–H scission, with the H going to the face's N", "doubts": ["Some of these results are doubtful; see the notes after them."], "sort": "scission of its N–H bond at the face's N", "lengths_at_its_top_Å": {"N–H, parting": 1.37, "H–N, forming": 1.25}, "bader_charge_of_the_gas's_atoms_at_its_end_e": -0.31, "reaction_energy_eV": {"r²SCAN+rVV10": -0.71, "rev-vdW-DF2": -0.42, "optB88-vdW": -0.57, "spread": "0.29 eV (41%)"}, "vibrations": "calculated and estimated", "log10_prefactor_per_second_at_250_C": 12.7, "notes_on_the_results": {"doubts": ["By r²SCAN+rVV10 at 250 °C its H could return within a second, so its rate holds only if that H is carried off."]}}, "other_reactions": [{"equation": "aniline → C₆H₆N* + H*, by C–H scission, on the face's metal atoms", "doubts": ["Some of these results are doubtful; see the notes after them."], "r²SCAN+rVV10": {"reaction_energy_eV": -0.55}, "notes_on_the_results": {"doubts": ["Its reaction energy is that of a lower form of the product, to which no way was calculated."]}}, {"equation": "aniline → C₆H₆N* + H*, by C–H scission, with the H going to the face's N", "r²SCAN+rVV10": {"reaction_energy_eV": -0.03}, "notes_on_the_results": {"doubts": ["At 250 °C its product mostly falls back."]}}]}, "SiO₂": {"cell": "1.45 nm², 101 atoms before the gas, 1×1 k-points and 540 eV", "whole_molecule": {"shortest_distances_Å": {"its N to the face's H": 1.73}, "bader_charge_of_the_bound_molecule_e": 0.11, "binding_energy_eV": {"r²SCAN+rVV10": -1.13, "rev-vdW-DF2": -1.03, "optB88-vdW": -1.3, "HSE06-D3(BJ)": -1.16, "ωB97M-V": -1.17, "spread": "0.27 eV (24%)"}, "vibrations": "calculated", "desorption": {"log10_prefactor_per_second_at_250_C": 17.4, "log10_rate_constant_per_second": {"r²SCAN+rVV10": [7.5, 9.0], "rev-vdW-DF2": [6.3, 8.5, 9.9], "optB88-vdW": [5.8, 7.7], "HSE06-D3(BJ)": [7.2, 8.8], "ωB97M-V": [7.1, 8.7]}}}, "fastest_reaction_by_r²SCAN+rVV10_at_250_C": {"equation": "OH* + aniline → NHPh* + H₂O", "doubts": ["Some of these results are doubtful; see the notes after them."], "sort": "condensation of its N–H with the face's O–H group", "lengths_at_its_top_Å": {"N–H, parting": 1.34, "O–H, parting": 1.34, "Si–N, forming": 1.85, "H–O, forming": 1.18}, "desorption_barrier_of_the_by_product_eV": {"r²SCAN+rVV10": 0.5, "rev-vdW-DF2": 0.38, "optB88-vdW": 0.46, "HSE06-D3(BJ)": 0.39, "ωB97M-V": 0.47, "spread": "0.12 eV (24%)"}, "vibrations": "calculated", "log10_prefactor_per_second_at_250_C": 11.8, "notes_on_the_results": {"doubts": ["An approximate top stands in for its transition state, so its rate is rough.", "Its top is a saddle that a separate search of ours found, and wasn't converged again here."]}}, "other_reactions": [{"equation": "aniline → NHPh* + H*, by N–H scission, opening one of the face's Si–O bonds", "r²SCAN+rVV10": {"reaction_energy_eV": -0.46}, "notes_on_the_results": {"doubts": ["At 250 °C its product mostly falls back."]}}]}}, "inhibitor_layers": {"TiN(100)": {"form": "a layer of C₆H₆N from aniline, held by N–Ti bonds (aniline → C₆H₆N* + ½ H₂)", "doubts": ["Some of these results are doubtful; see the notes after them."], "molecules_in_the_cell": 8, "height_Å": 6.5, "bonds_to_the_face": {"N–Ti": {"for_each_molecule": 1.0, "mean_Å": 1.97}}, "share_of_the_face_hidden_from_above": 0.92, "widest_opening_from_above_Å": 0.9, "widest_opening_with_one_missing_Å": 2.0, "energy_of_adding_the_first_eV": {"r²SCAN+rVV10": -1.27, "rev-vdW-DF2": -0.99, "optB88-vdW": -1.19, "spread": "0.28 eV (22%)"}, "loss_by_H₂O": {"equation": "C₆H₆N* + H₂O → aniline + OH*", "note": "In r²SCAN+rVV10 its top is crossed far faster than this, and the rate is set by the escape of what leaves.", "reaction_energy_with_the_by_product_adsorbed_eV": {"r²SCAN+rVV10": -1.43, "rev-vdW-DF2": -1.23, "optB88-vdW": -1.3, "spread": "0.20 eV (14%)"}, "reaction_energy_with_the_by_product_in_the_gas_eV": {"r²SCAN+rVV10": 0.3, "rev-vdW-DF2": 0.34, "optB88-vdW": 0.52, "spread": "0.22 eV (73%)"}, "the_same_with_the_product_settled_to_a_lower_form_which_the_rates_do_not_use_eV": {"r²SCAN+rVV10": 0.02, "rev-vdW-DF2": 0.1, "optB88-vdW": 0.26, "spread": "0.24 eV"}, "vibrations": "calculated"}, "notes_on_the_results": {"doubts": ["The program warned of the cell with 4 molecules (density in vacuum).", "The program warned of the cell with 5 molecules (density in vacuum).", "The program warned of the cell with 6 molecules (density in vacuum).", "The program warned of the cell with 7 molecules (density in vacuum).", "The program warned of the cell with 8 molecules (density in vacuum).", "The program warned of the cell with 9 molecules (density in vacuum).", "The program warned of the layer with a hole (density in vacuum)."]}}, "SiO₂": {"form": "a layer of C₆H₆N from aniline, held by N–Si bonds, in place of some of the face's OH (aniline + OH* → C₆H₆N* + H₂O)", "molecules_in_the_cell": 5, "molecules_per_nm2": 3.4, "bonds_to_the_face": {"N–Si": {"mean_Å": 1.7}}, "hydrogen_bonds": {"the face's O–H to its N": {"for_each_molecule": 0.2, "mean_Å": 1.78}, "its N–H to the face's O": {"for_each_molecule": 0.2, "mean_Å": 2.17}}, "share_of_the_face_hidden_from_above": 0.81, "widest_opening_from_above_Å": 3.2, "widest_opening_with_one_missing_Å": 4.3, "energy_of_adding_the_first_eV": {"r²SCAN+rVV10": 0.11, "rev-vdW-DF2": 0.12, "optB88-vdW": -0.07, "HSE06-D3(BJ)": -0.05, "ωB97M-V": 0.0, "spread": "0.19 eV (173%)"}, "notes_on_the_results": {"doubts": ["By r²SCAN+rVV10 this form wouldn't be taken up in 100 s at 100 Pa and then stay for a second, between 100 and 300 °C, so the layer may not form.", "At 200 °C, with the inhibitor at 100 Pa and what it gives off at 0.1 Pa, this layer's free energy is about 0.4 eV a cell above that of a layer of 1 molecule, by r²SCAN+rVV10 and a lone molecule's thermal terms. So it would fill only with more of the inhibitor, or less of that gas."]}}}, "precursor_on_a_full_layer": {"TiN(100)": {"cell": "1.78 nm², with 264 atoms in the slab and its layer, 2×2 k-points and a cutoff of 510 eV", "not_searched": ["The clean face's reaction InCp → C₅H₄In* + H*, by C–H scission, on the face's metal atoms wasn't searched here.", "The clean face's reaction InCp → C₅H₄In* + H*, by C–H scission, with the H going to the face's N wasn't searched here.", "The products of scission of its In–C₅H₅ bond didn't keep their bonds as DFT relaxed them."], "whole_molecule": {"shortest_distances_Å": {"its H to an inhibitor's H": 2.34}, "bader_charge_of_the_bound_molecule_e": 0.01, "binding_energy_eV": {"r²SCAN+rVV10": -0.29, "rev-vdW-DF2": -0.26, "optB88-vdW": -0.38, "spread": "0.12 eV (41%)"}, "vibrations": "estimated", "desorption": {"log10_rate_constant_per_second": {"r²SCAN+rVV10": ["at once", "at once", "at once"], "rev-vdW-DF2": ["at once", "at once", "at once"], "optB88-vdW": [12.9, "at once", "at once"]}}}}, "SiO₂": "It wasn't calculated, since this layer isn't shown to stay at any of these temperatures, by any of the methods."}, "precursor_on_a_layer_with_one_molecule_missing": {"TiN(100)": {"cell": "1.78 nm², with 251 atoms in the slab and its layer, 2×2 k-points and a cutoff of 510 eV", "not_searched": ["The clean face's reaction InCp → C₅H₄In* + H*, by C–H scission, on the face's metal atoms wasn't searched here.", "The clean face's reaction InCp → C₅H₄In* + H*, by C–H scission, with the H going to the face's N wasn't searched here.", "The products of scission of its In–C₅H₅ bond didn't keep their bonds as DFT relaxed them."], "whole_molecule": {"shortest_distances_Å": {"its In to an inhibitor's C": 3.68}, "height_of_its_In_above_the_undisturbed_layer's_highest_heavy_atom_Å": 1.7, "bader_charge_of_the_bound_molecule_e": 0.01, "binding_energy_eV": {"r²SCAN+rVV10": -0.52, "rev-vdW-DF2": -0.45, "optB88-vdW": -0.64, "spread": "0.19 eV (37%)"}, "vibrations": "estimated", "desorption": {"log10_prefactor_per_second_at_250_C": 16.1, "log10_rate_constant_per_second": {"r²SCAN+rVV10": [11.2, 12.2, 12.8], "rev-vdW-DF2": [12.0, 12.8, "at once"], "optB88-vdW": [9.8, 11.1, 11.8], "spread": [2.2, 1.7, null]}}}, "fastest_reaction_by_r²SCAN+rVV10_at_250_C": {"equation": "[C₆H₅N]H* + InCp → [C₆H₅N]In* + CpH, where the inhibitor's group is in square brackets", "sort": "an attack at the inhibitor's own N–H", "lengths_at_its_top_Å": {"N–H, parting": 1.36, "H–C, forming": 1.41, "In–N, forming": 2.33}, "reaction_energy_with_the_by_product_in_the_gas_eV": {"r²SCAN+rVV10": 0.78, "rev-vdW-DF2": 0.86, "optB88-vdW": 0.78, "spread": "0.08 eV (10%)"}, "desorption_barrier_of_the_by_product_eV": {"r²SCAN+rVV10": 0.68, "rev-vdW-DF2": 0.57, "optB88-vdW": 0.75, "spread": "0.18 eV (26%)"}, "vibrations": "estimated", "log10_prefactor_per_second_at_250_C": 11.6}}, "SiO₂": "It wasn't calculated, since this layer isn't shown to stay at any of these temperatures, by any of the methods."}, "comparison": {"about": "These are calculated steps on ideal slabs, and no forecast of whether or where a film grows, even where the methods agree. A rule that we built on such steps called 22 of 50 published cases of selective deposition rightly (44%), where always saying “no selectivity” gets 25. What follows comes from the same states as the rates above. The precursor's uptake is how often an empty site gains it for at least a second. Where the bound molecule stays that long, every collision is assumed to count, less any that a calculated saddle before that state turns back. Otherwise it's the collisions times the chance of its likeliest reaction that leaves its central atom there. It has a range where a product can fall back or carry that atom off, or where the whole molecule, if it ignored its neighbours, would fill most sites but leaves within a second, as the further step that uses that state up takes a second or no time. Where r²SCAN+rVV10 has a by-product leave within that second, its calculated exit is the further step, and gives no range. By our own criterion the inhibitor stays where a lone molecule takes the layer's form within 100 s at 100 Pa, and then can't return to the gas within a second. A form that loses an H to a metal, or an acidic one to a bare metallic nitride's N or a metal's adsorbed O (whose hop to the metal is assumed), stays instead unless it's over 0.2 eV uphill in free energy, with that H adsorbed or gone as H₂ at 0.1 Pa, and always where we lack the H's energy. The layer is then taken to be complete, unless heat removes one of its molecules, or takes one over the top of a scission on a metal (other than a β hydrogen's), within a second, which may only thin it, and the precursor then has no rate. Nor has it where a form that wouldn't last crosses such a top, or loses one of two fragments other than H, sooner than it returns to the gas. Otherwise, where no form stays the surface is taken to be clean, though a few molecules may still break there, and where only another form does, whose layer wasn't calculated, the precursor has no rate. A layer is full by our own cut-off on what a further molecule gains, and a missing molecule's site is as it was before the inhibitor came. Further bonds, cross-links and reactions of a molecule's leftover ligands are left out, and only a few sorts of loss were searched. A form that has given off a by-product is assumed not to return, though on a hydroxylated oxide it might, by taking a neighbouring OH's proton.", "the_inhibitor's_fate": {"TiN(100)": {"note": "These leave out its decomposition, which has no calculated rate.", "r²SCAN+rVV10": ["stays unless it decomposes", "stays unless it decomposes", "stays unless it decomposes"], "rev-vdW-DF2": ["stays unless it decomposes", "stays unless it decomposes", "stays unless it decomposes"], "optB88-vdW": ["stays unless it decomposes", "stays unless it decomposes", "stays unless it decomposes"]}, "SiO₂": {"r²SCAN+rVV10": ["reacts too slowly to stay", "reacts too slowly to stay", "reacts too slowly to stay"], "rev-vdW-DF2": ["reacts too slowly to stay", "reacts too slowly to stay", "reacts too slowly to stay"], "optB88-vdW": ["reacts too slowly to stay", "reacts too slowly to stay", "reacts too slowly to stay"], "HSE06-D3(BJ)": ["reacts too slowly to stay", "reacts too slowly to stay", "reacts too slowly to stay"], "ωB97M-V": ["reacts too slowly to stay", "reacts too slowly to stay", "reacts too slowly to stay"]}}, "log10_of_the_precursor's_uptake_on_TiN(100)_over_that_on_SiO₂": {"without the inhibitor": {"r²SCAN+rVV10": ["0.8 to 2.7", "-1.9 to 2.6", "-3.7 to 2.2"], "rev-vdW-DF2": ["-2.3 to 1.4", "-4.4 to 1.0", "-5.8 to 0.7"], "optB88-vdW": ["-2.9 to 0.3", "-4.9 to 0.3", "-6.3 to 0.1"], "spread": [3.7, 3.0, 2.6]}}, "at_250_C": {"without the inhibitor": "By r²SCAN+rVV10, on TiN(100) the precursor is taken up by reacting (InCp → In* + C₅H₅*), at very roughly 10^0 s⁻¹, or at very roughly 10^4 s⁻¹ if that product, which can fall back, is used up at once. On TiN(100) the top is approximate, so the rate is rough. On SiO₂ the precursor is taken up by reacting (O–H* + InCp → O–In* + CpH), at about 10^1 s⁻¹. Its calculated uptake is left undecided between the two by all 3 methods."}}, "run_times": {"about": "Measured hours of all the calculations that this pair draws on, most of which other records share. A card is a GPU.", "programs": ["dft", "dft", "PET-MAD-S 1.6.0", "simple-dftd3 1.7"], "r²SCAN+rVV10": {"core_hours": 1280.75}, "rev-vdW-DF2": {"core_hours": 146.49}, "optB88-vdW": {"core_hours": 166.25}, "HSE06-D3(BJ)": {"core_hours": 8.39, "card_hours": 0.09}, "ωB97M-V": {"core_hours": 21.7, "card_hours": 0.16}, "searches, and other runs": {"core_hours": 667.02, "card_hours": 0.21}}}